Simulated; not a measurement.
{"step": "Al(C2H5)Cl* → Al(C2H5)* + Cl*", "face": "η₂-CuAl(001)", "about": "Part of a network of reactions for the thermal atomic layer deposition of CuAl on itself. The slab was cut from the crystal at rev-vdW-DF2's lattice (a = 12.064, b = 4.085, c = 6.914 Å), and is 11.3 Å thick, with its lowest 70% of atoms held and Al and Cu outermost. That cell is monoclinic, with β = 124.9°. In rev-vdW-DF2 it had the lowest surface energy of 43 endings of 6 low-index faces that aren't polar, each in its smallest cell, at chemical potentials midway between those of the film's equilibria with its two neighbouring solids. In rev-vdW-DF2's tests of this slab with Cl, CO and an adatom, a finer k-mesh than the energies' moved an energy of adsorption by up to 0.02 eV (1.6%), a wider cell (where the site was the same) by 0.01 eV (1.1%), and more held layers by 0.05 eV (3.6%), where the percentages are of those energies' mean size. The film is taken to be this form of the crystal, though it may grow in another, or be amorphous.", "method": "Plane-wave PAW DFT in our DFT code. rev-vdW-DF2 made the structures and vibrations, from starts that learned potentials proposed, and r²SCAN+rVV10, optB88-vdW and RPBE are single points on those structures. optB88-vdW is close kin to rev-vdW-DF2, so their agreement shows little, and RPBE has no dispersion, so it binds large fragments too weakly. A star marks what is adsorbed. Each fragment is alone in its cell on a clean face, where a film that grows is crowded and rough. Energies are electronic, with no zero-point energy unless they say so. The slab is Al60Cu55, with its lowest 80 atoms held, in a cell of 1.23 nm² by 30 Å, with a dipole correction. Its k-mesh is 2×2 shifted for structures and 3×3 shifted for energies, which are extrapolated from a Gaussian smearing of 0.2 eV. Each energy had a search for lower electronic states. rev-vdW-DF2's also tested for a magnet, and the other methods have spin only where it found one. Wavenumbers are with the slab held still, so by the reduced mass the stretch of a bond to one of its atoms is too low, by up to about half where that atom is much the lighter. Reactants and products are each at their lowest found, and apart, from runs that aren't among those timed here. Atoms count as bonded within 1.22 times the sum of their covalent radii plus 0.1 Å, and hollows of different stacking aren't told apart.", "search": "The learned potential PET-MAD began 18 scans and 40 guesses with the bonds half made, and refined the lowest, which it also tried at 24 other places. Another learned potential climbed from 32 copies of the lowest tops. DFT tried 4 of the lowest paths, and a lower one may exist. Moves between sites and conformers are taken to be faster than the step. One calculator jumped between all these structures, which is the likely cause of any warning on its trajectory's energy.", "known_errors": ["Against 15 barriers of small molecules on Ru, Rh, Ir and NiAl, derived from measurements (three are those of functionals that match molecular beams, one of them RPBE), the mean absolute error was 0.41 eV (46% of the mean size) in rev-vdW-DF2, 0.50 (55%) in r²SCAN+rVV10, 0.35 (39%) in optB88-vdW and 0.16 (18%) in RPBE. On average rev-vdW-DF2 put the 7 from the gas 0.56 eV (77%) too low, the 5 splittings on the surface 0.29 eV (31%) too low and the 3 recombinations 0.28 eV (22%) too high. In rev-vdW-DF2, 29 differences between them of over 0.2 eV (0.87 on average) were 58% off, and 86% had the right sign. So rev-vdW-DF2 missed our pass mark (0.2 eV and 25%, with differences under 50% off and 85% right in sign). RPBE met it. Trends between faces are barely tested. No measured case had a halogen, a precursor or a large ligand, or was on Mo or a silicide.", "In all 26 whole reactions that were checked against tabulated enthalpies (of metal halides, carbonyls and RuO₄), all four methods put the way from the gaseous precursor to the film too far uphill, by a mean 1.6 to 1.9 eV a molecule (47% to 57% of the mean size). Their spread doesn't show this error, and how it's shared among the steps is unknown.", "A random 162 steps were searched again on PET-MAD alone, about three times as hard and from another seed. In rev-vdW-DF2 its top was over 0.1 eV lower (about 14% of a typical barrier) in 24, and that much higher in 11. Only 10 of the lower ones were converged saddles that lead to the products, and those were at most 0.5 eV lower.", "As a test of the program alone, VASP made r²SCAN+rVV10 single points on the same structures for 1099 steps of smaller fragments without spin. Its barriers differed from our DFT code's by a mean 0.004 eV (0.6% of their mean size), and by at most 0.03."], "outcome": "The top is a saddle that was converged on DFT's forces, with a negative curvature along its mode. DFT relaxations from its two sides gave the structures before and after it. Those could stop at 0.05 eV/Å, so either may be a shelf and no true minimum.", "top_above_the_reactants_eV": {"rev-vdW-DF2": 0.52, "r²SCAN+rVV10": 0.62, "optB88-vdW": 0.54, "RPBE": 0.5, "range": "0.12 eV, 22% of their mean size (0.10 eV without RPBE)"}, "reaction_energy_eV": {"rev-vdW-DF2": 0.11, "r²SCAN+rVV10": 0.24, "optB88-vdW": 0.06, "RPBE": -0.05, "range": "0.29 eV, 252% of their mean size (0.18 eV without RPBE)", "signs": "differ, but only by RPBE's"}, "rates": {"about": "By transition-state theory, at kT/h over the highest in free energy of the top and the two sides, with no tunnelling, diffusion or count of equivalent paths. Where two fragments meet, a constant is per site, and is to be multiplied by both coverages. The adsorbate's atoms vibrate harmonically on a rigid slab, with imaginary modes and those under 50 cm⁻¹ raised to that, which understates the entropy of what is loosely bound.", "°C": [200, 300, 400], "forward": {"rev-vdW-DF2_zero_point_change_to_the_top_eV": -0.01, "rev-vdW-DF2_prefactor_over_the_top_at_300_°C_per_s": "3.6e+12", "log10_rate_constant_per_s": {"rev-vdW-DF2": [7.1, 8.1, 8.8], "r²SCAN+rVV10": [6.1, 7.2, 8.0], "optB88-vdW": [6.9, 7.9, 8.6], "RPBE": [7.4, 8.3, 8.9], "range": [1.3, 1.1, 0.9], "range_without_RPBE": [1.0, 0.9, 0.8]}}, "backward": {"rev-vdW-DF2_zero_point_change_to_the_top_eV": 0.0, "rev-vdW-DF2_prefactor_over_the_top_at_300_°C_per_s": "1.4e+12", "log10_rate_constant_per_s": {"rev-vdW-DF2": [7.8, 8.5, 9.1], "r²SCAN+rVV10": [8.1, 8.8, 9.3], "optB88-vdW": [7.1, 8.0, 8.6], "RPBE": [6.3, 7.3, 8.1], "range": [1.8, 1.5, 1.2], "range_without_RPBE": [1.0, 0.8, 0.7]}}}, "in_rev-vdW-DF2": {"apart": {"Al(C2H5)Cl*": "Al to 2 Al and 1 Cu; Cl to 1 Al", "Al(C2H5)*": "Al to 3 Al and 1 Cu", "Cl*": "Cl to 1 Al"}, "along_the_path": {"before": {"eV_against_the_top_on_the_structures_mesh": -0.41, "parting_Al1–Cl9_Å": 2.33, "bonded": "Al to 3 Al and 2 Cu; Cl to 1 Al"}, "top": {"eV_against_the_top_on_the_structures_mesh": 0.0, "parting_Al1–Cl9_Å": 3.21, "bonded": "Al to 3 Al and 2 Cu; Cl to 2 Al"}, "after": {"eV_against_the_top_on_the_structures_mesh": -0.17, "parting_Al1–Cl9_Å": 4.35, "bonded": "Al to 3 Al and 2 Cu; Cl to 1 Al"}}, "at_the_top": {"bonds_to_the_slab_Å": {"Al1–Al(s)": [2.59, 2.76, 2.83], "Al1–Cu(s)": [2.62, 2.66], "Cl9–Al(s)": [2.34, 2.75]}, "own_bonds_Å": {"Al1–C2": 1.99, "C2–H3": 1.1, "C2–H4": 1.1, "C2–C5": 1.53, "C5–H6": 1.1, "C5–H7": 1.1, "C5–H8": 1.1}, "bader_charge_e": "not given, as its basins were doubtful", "work_function_eV": {"clean": 4.09, "with_it": 4.32}, "d_band_centre_of_the_bonded_atoms_when_clean_eV": -3.68, "largest_move_of_a_slab_atom_Å": 0.43, "wavenumbers_cm-1": "65i 44 56 68 93 131 136 189 213 227 253 558 574 891 926 984 1139 1205 1363 1390 1445 1450 2921 2924 2962 2978 2999", "structure_Å": "Al1 0.00 0.00 1.42; C2 0.48 0.00 3.36; H3 0.36 1.04 3.71; H4 1.56 -0.23 3.42; C5 -0.35 -0.97 4.20; H6 -0.04 -0.94 5.26; H7 -0.24 -2.01 3.85; H8 -1.42 -0.73 4.16; Cl9 -2.89 1.25 2.04; Cu(s) -0.17 0.23 -1.23; Al(s) 2.20 -0.07 -0.24; Al(s) -1.66 1.91 0.16; Cu(s) 0.95 2.05 0.10; Al(s) -1.36 -1.83 0.20; Al(s) -4.67 0.31 0.16"}}, "run_times": ["a search for a fragment's poses with the learned potential PET-MAD (124 atoms): 1,136 s on 16 vCPUs (Intel Xeon).", "a search for a step's saddles with the learned potential PET-MAD (124 atoms): 2,201 s on 16 vCPUs (AMD EPYC).", "rev-vdW-DF2 search for a saddle and its ends in our DFT code, with the learned potential PET-MAD choosing the steps, 2 runs (124 atoms): 639 to 2,407 s each on 16 vCPUs (AMD EPYC, Intel Xeon).", "rev-vdW-DF2 relaxation of a slab in our DFT code (115 atoms): 109 s on 16 vCPUs (Intel Xeon).", "rev-vdW-DF2 single point on a slab in our DFT code, with a search for lower electronic states, 3 runs (115 to 124 atoms): 36 to 917 s each on 16 vCPUs (AMD EPYC, Intel Xeon).", "r²SCAN+rVV10 single point on a slab in our DFT code, with a search for lower electronic states, 2 runs (115 to 124 atoms): 228 to 484 s each on 16 vCPUs (AMD EPYC, Intel Xeon).", "optB88-vdW single point on a slab in our DFT code, with a search for lower electronic states, 2 runs (115 to 124 atoms): 135 to 173 s each on 16 vCPUs (Intel Xeon).", "RPBE single point on a slab in our DFT code, with a search for lower electronic states, 2 runs (115 to 124 atoms): 70 to 85 s each on 16 vCPUs (AMD EPYC, Intel Xeon).", "searches for saddles and their ends with a learned potential, and not DFT (124 atoms): 30 s on one shared H100.", "rev-vdW-DF2 force constants of an adsorbate by finite differences in our DFT code, 2 runs (124 atoms): 676 to 2,245 s each on 16 vCPUs (Intel Xeon)."]}